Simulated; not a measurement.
{"formula": "ZnGeAs2", "space_group": "P-4m2", "property": "phonon spectrum", "method": {"name": "harmonic phonons by finite displacements in r²SCAN", "program": "The DFT code for the forces and phonopy 4.13 for the interpolation, with our own scripts for the force constants and sums", "known_error": "In our tests on crystals that r²SCAN makes metals without moments, the entropy at 298 K was typically 2% from the measured one and at worst 13% too low (13 crystals), the highest optical frequency at Γ, without any longitudinal shift, typically 4% and at worst 14% (14), and the zone's boundary wasn't tested."}, "notes": ["The force constants are from frozen waves at 8 distinct wavevectors, on a superlattice that is at least 11 Å across.", "The electrons are smeared by 0.15 eV, which weakens any anomaly that comes from the Fermi surface.", "The sums over the modes are given whether or not the crystal survives to each temperature, and leave out anharmonicity, thermal expansion and the electrons' part.", "The k-points can move a metal's low modes far: in our tests a denser mesh raised one by half in one metal, and made a large imaginary one real in another.", "An instability that the Fermi surface causes between the calculated wavevectors could be missed, as could a weak one to a uniform strain.", "The Debye temperature is that of a Debye spectrum with the same mean frequency, and can lie far from the usual one, which rests on the sound waves.", "The dispersion's lines are in the reciprocal axes of the conventional cell, and run from Γ up to the wave that doubles the primitive cell. A point with * is interpolated, which is least sure for the lowest branches, and can make a real mode imaginary."], "caution": "Some of these results are doubtful; see the notes after them.", "structure": {"cell": {"a": 3.98, "c": 5.685}, "sites": [["Zn", "1a", 0, 0, 0], ["Ge", "1c", 0.5, 0.5, 0.5], ["As", "2g", 0, 0.5, 0.2435]], "relaxed_in": "r²SCAN", "starting_structure": "a calculated one from the Materials Project"}, "values": {"has_imaginary_modes": false, "highest_frequency_cm-1": 296, "optical_frequencies_at_gamma_cm-1": [74, 74, 202, 219, 240, 240, 256, 256, 284], "frequencies_at_zone_boundary_cm-1": {"R": [54, 58, 60, 68, 189, 197, 222, 228, 249, 249, 251, 268], "Z": [62, 62, 72, 72, 118, 138, 240, 242, 242, 247, 247, 296], "X": [65, 75, 98, 103, 154, 158, 218, 232, 244, 245, 249, 276], "M": [71, 82, 84, 84, 202, 223, 223, 228, 240, 243, 243, 246], "A": [88, 105, 113, 113, 184, 196, 196, 201, 242, 242, 249, 258]}, "dispersion_cm-1": {"(ζ, 0, 0)": {"ζ = 0": [0, 0, 0, 74, 74, 201, 219, 240, 240, 256, 256, 284], "ζ = 1/8*": [26, 30, 50, 76, 87, 199, 211, 240, 244, 256, 256, 278], "ζ = 1/4*": [47, 59, 78, 92, 109, 190, 202, 239, 245, 255, 255, 272], "ζ = 3/8*": [60, 77, 84, 108, 132, 176, 208, 240, 241, 250, 251, 274], "ζ = 1/2": [65, 75, 98, 103, 154, 158, 218, 232, 244, 245, 249, 276]}, "(ζ, ζ, 0)": {"ζ = 0": [0, 0, 0, 74, 74, 201, 219, 240, 240, 256, 256, 284], "ζ = 1/8*": [40, 42, 68, 87, 89, 197, 205, 240, 247, 252, 260, 272], "ζ = 1/4": [67, 71, 101, 107, 128, 191, 192, 240, 246, 251, 253, 263], "ζ = 3/8*": [75, 82, 93, 94, 176, 203, 210, 242, 243, 246, 248, 252], "ζ = 1/2": [71, 82, 84, 84, 202, 223, 223, 228, 240, 243, 243, 246]}, "(0, 0, ζ)": {"ζ = 0": [0, 0, 0, 74, 74, 201, 219, 240, 240, 256, 256, 284], "ζ = 1/8*": [21, 21, 35, 75, 75, 192, 225, 240, 240, 255, 255, 286], "ζ = 1/4*": [40, 40, 68, 75, 75, 175, 232, 240, 240, 252, 252, 290], "ζ = 3/8*": [55, 55, 74, 74, 98, 154, 238, 241, 241, 249, 249, 294], "ζ = 1/2": [62, 62, 72, 72, 118, 138, 240, 242, 242, 247, 247, 296]}}, "density_of_states": {"bin_width_cm-1": 20, "percent_of_modes": [0, 1, 3, 14, 12, 6, 1, 3, 5, 5, 7, 8, 30, 5, 1]}, "mean_frequency_cm-1": 175, "mean_frequency_by_element_cm-1": {"Zn": 159, "Ge": 184, "As": 180}, "debye_temperature_of_the_mean_frequency_K": 337, "widest_gap_cm-1": 0, "zero_point_energy_meV_per_atom": 32.6, "vibrational_free_energy_meV_per_atom": {"50 K": 32, "100 K": 28, "200 K": 10, "298 K": -20, "600 K": -152, "1000 K": -388}, "vibrational_entropy_J_per_K_mol_atoms": {"50 K": 3.7, "100 K": 11.2, "200 K": 24.1, "298 K": 33.1, "600 K": 49.9, "1000 K": 62.5}, "isochoric_heat_capacity_J_per_K_mol_atoms": {"50 K": 7.0, "100 K": 15.0, "200 K": 21.5, "298 K": 23.3, "600 K": 24.5, "1000 K": 24.8}, "isochoric_specific_heat_at_298_K_J_per_g_K": 0.323, "mean_on_site_force_constant_N_per_m": {"Zn": 118, "Ge": 170, "As": 168}, "rms_displacement_along_one_axis_at_298_K_Å": {"Zn": 0.103, "Ge": 0.087, "As": 0.088}, "rms_displacement_along_one_axis_at_0_K_Å": {"Zn": 0.047, "Ge": 0.041, "As": 0.041}, "rms_displacement_by_axis_at_298_K_Å": {"Zn": {"c": 0.103, "perpendicular to c": 0.103}, "Ge": {"c": 0.089, "perpendicular to c": 0.086}, "As": {"c": 0.086, "perpendicular to c": 0.088}}}, "measured": ["Measured on ZnGeAs2 (I-42d): Debye temperature 263 K (from elastic constants).", "Measured on ZnGeAs2 (I-42d): highest zone-centre phonon 276 cm⁻¹ (room-temperature micro-Raman).", "Measured on ZnGeAs2 (I-42d): standard entropy 150.7 J/(mol K).", "Measured on ZnGeAs2 (I-42d): standard entropy 150.7 J/(mol K), or 37.67 J/(K·mol of atoms)."], "ground_state": {"method": "r²SCAN", "program": "dft", "energy_above_hull_meV_per_atom": 27, "magnetic_order": "none"}, "notes_on_the_results": {"notes": ["The zone's boundary is listed only where a wave doubles the cell. The softest mode there has 53% of its kinetic energy on Zn and 47% on As, and moves the atoms mostly perpendicular to c. Zn moves furthest.", "The spectrum has no gap wider than 6 cm⁻¹.", "It's calculated as a metal, without LO–TO splitting, so if the real crystal has a gap, the top of each band of modes may be too low.", "The remaining notes are on the crystal's structure and ground state.", "The crystal lies 27 meV per atom above another structure of this formula, a measured one (COD 2310650) in space group I-42d.", "The ground state's bands, in r²SCAN, touch or overlap only slightly, and that functional can close a real gap."]}, "run_times": {"this_property": ["r²SCAN single point (4 atoms, 1,536 k-points): 19 s on 4 vCPUs (AMD EPYC).", "r²SCAN single point, 27 runs: from 20 s (4 atoms, 1,536 k-points) to 94 s (16 atoms, 384 k-points) on 16 vCPUs (AMD EPYC), summing to 22 min.", "phonopy, phonon spectrum and thermal properties from given force constants (4 atoms): 2 s on 4 vCPUs (AMD EPYC).", "phonopy, phonon density of states from given force constants (4 atoms): 2 s on 4 vCPUs (AMD EPYC).", "phonopy, phonon dispersion from given force constants (4 atoms): 2 s on 4 vCPUs (AMD EPYC).", "Together these used 5.9 vCPU-hours."]}}